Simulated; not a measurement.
{"formula": "Mg4IrPdIn2", "space_group": "P-6m2", "property": "Mössbauer parameters", "of": {"nucleus": "193Ir"}, "method": {"name": "r²SCAN", "program": "dft", "known_error": "These runs use's own PAW data, which differ from the ground state's."}, "notes": ["Spin–orbit coupling is left out, which can move the gradients at and beside Ir and In. In our tests it moved some heavy elements' by next to nothing, and Bi's in Bi₂Se₃ by over half."], "values": {"sites": {"Ir": {"isomer_shift_mm_per_s": 0.12, "quadrupole_splitting_mm_per_s": -0.35, "Vzz_1e21_V_per_m2": -2.3, "asymmetry": 0, "Vzz_axis": "along c (towards a neighbouring Mg)"}}}, "structure": {"cell": {"a": 4.628, "c": 8.423}, "sites": [["Mg", "2g", 0, 0, 0.3227], ["Mg", "2h", "1/3", "2/3", 0.1678], ["Ir", "1a", 0, 0, 0], ["Pd", "1d", "1/3", "2/3", 0.5], ["In", "1e", "2/3", "1/3", 0], ["In", "1f", "2/3", "1/3", 0.5]], "relaxed_in": "r²SCAN", "starting_structure": "a calculated one from the Open Quantum Materials Database"}, "ground_state": {"method": "r²SCAN", "program": "dft", "energy_above_hull_meV_per_atom": 3, "magnetic_order": "none"}, "notes_on_the_results": {"notes": ["The parameters are for atoms at rest. Velocities are for the γ ray of 73 keV. The splitting has the sign of eQVzz, for the ground level's tabulated quadrupole moment Q of +751 mb (Stone, IAEA, INDC(NDS)-0833, 2021).", "By Löwdin's projections in the DFT code, Ir's d orbitals hold 8.57 electrons, and dxy + dx²−y² − (dxz + dyz)/2 − dz² is −0.13, with z along the axis of Vzz. These counts move charge from anions to cations, so they compare only between sites with like neighbours, and to about 0.03 electron. A positive imbalance makes Vzz more positive, but uneven p orbitals, which aren't counted, often outweigh it.", "The isomer shift is against Ir metal, from the density at the nucleus by a straight line that is fitted to the measured shifts of 7 sites. So few sites make the known error itself unsure, and five of them are complex ions, which we calculated in salts of our own choice."]}, "run_times": {"this_property": ["r²SCAN single point with electric field gradients (8 atoms, 3,000 k-points): 2.0 min on 4 vCPUs (Intel Xeon).", "r²SCAN single point with electric field gradients on a coarser k-mesh as a check (8 atoms, 1,568 k-points): 31 s on 4 vCPUs (Intel Xeon).", "r²SCAN single point (8 atoms, 726 k-points): 16 s on 4 vCPUs (AMD EPYC).", "Together these used 11 vCPU-minutes."]}}